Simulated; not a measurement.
{"formula": "ZnP2", "space_group": "P4_32_12", "property": "point defect", "of": {"defect": "Se on P's site", "site": ["P", "8b", 0.0087, 0.0178, 0.374]}, "method": {"name": "HSE06 supercell at one k-point, with the atoms held where r²SCAN left them after a search in PBEsol, and corrected for its size", "program": "VASP 6.6.1, with our DFT code for the band gap and the permittivities, and pydefect 0.10.1 for the correction", "known_error": "Twenty donors' levels were 0.13 eV from measured ones on average, but the eight deeper than 0.1 eV were 0.3 off and the worst 1.2."}, "notes": ["Charges from +1 to −1 were calculated, in a supercell of 96 atoms whose images lie 10.1 Å apart. There, at one mean-value k-point, away from Γ, VASP relaxed eleven defect structures with PBEsol, and then, with r²SCAN, the best at each charge that the defect held. A relaxation stops, often at its first step in the second functional, once it is predicted to gain under 4 meV more in the first or 8 meV in the second, and that gain is counted. One that runs out of steps may have up to 50 meV left. The size correction (after Kumagai and Oba) uses a static permittivity of 9.5 to 10.2 by axis. Of two sites it is on the one that is lowest at a charge of +1, by 0.07 eV in PBEsol. Its other charges were started only there, and on another site its levels may differ.", "Only the nearest neighbours are listed, so longer bonds may be left out.", "The remaining notes are on the crystal's structure and ground state.", "The gap in r²SCAN is typically 20 to 30% too narrow, by our tests."], "caution": "Some of these results are doubtful; see the notes after them.", "structure": {"cell": {"a": 5.059, "c": 18.432}, "sites": [["Zn", "8b", 0.1374, 0.3457, 0.1991], ["P", "8b", 0.0087, 0.0178, 0.374], ["P", "8b", 0.1808, 0.6967, 0.441]], "relaxed_in": "r²SCAN", "starting_structure": "a measured one from the Crystallography Open Database"}, "values": {"host_band_gap_eV": 2.15, "stable_charges": [1, 0, -1], "transition_levels": [{"charges": "+1/0", "above_valence_band_eV": 1.69, "below_conduction_band_eV": 0.46}, {"charges": "0/-1", "above_valence_band_eV": 1.74, "below_conduction_band_eV": 0.41}]}, "ground_state": {"method": "r²SCAN", "program": "our DFT code", "energy_above_hull_meV_per_atom": 0, "magnetic_order": "none"}, "notes_on_the_results": {"notes": ["VASP then ran HSE06 on three of the defect's structures and on the perfect cell, with the atoms held. Those are the states that were stable in r²SCAN or might become so, and the hybrid hasn't tested any other charge. The valence-band top is the perfect cell's highest level, moved by r²SCAN's step from its k-point to the true top, and the gap of 2.1 eV is HSE06's by our DFT code.", "As the Fermi level rises through the gap, the defect's charge goes from +1 to 0, then −1. (+1/0) lies 1.69 eV above the valence-band top and 0.46 eV below the conduction-band bottom. (0/−1) lies 1.74 eV above the valence-band top and 0.41 eV below the conduction-band bottom.", "Counting from the valence-band top, the study from r²SCAN's energies, in the same gap, has (+1/0) at 1.53 eV; (0/−1) at 1.75 eV.", "At a charge of +1, it has 2 P at 2.28 to 2.37 Å and 2 Zn at 2.56 to 2.59 Å, where P had 2 P at 2.17 to 2.22 Å and 2 Zn at 2.38 Å. At a charge of 0, with one unpaired electron and 78% of the atoms' spin on one P and one Se, it has 2 P at 2.27 to 2.75 Å and 2 Zn at 2.48 Å, where P had 2 P at 2.17 to 2.22 Å and 2 Zn at 2.38 Å. At a charge of −1, it has 1 P at 2.26 Å and 2 Zn at 2.45 Å, where P had 2 P at 2.17 to 2.22 Å and 2 Zn at 2.38 Å (of which 1 P is now 3.25 Å away), and one P atom has moved 1.0 Å away from the defect's site.", "The charge 0 is stable by only 0.03 eV, which is within this method's error, so it may not be stable at all."]}, "run_times": {"this_property": ["Our DFT code, r²SCAN single point (24 atoms, 32 k-points): 16 s on 4 vCPUs (AMD EPYC).", "Our DFT code, HSE06 single point with band energies (24 atoms, 36 k-points, bands at 1 k-point): 2.8 min on 16 vCPUs (AMD EPYC).", "Our DFT code, r²SCAN single point with band energies (24 atoms, 36 k-points, bands at 4 k-points): 17 s on 4 vCPUs (AMD EPYC).", "Our DFT code, r²SCAN DFPT Γ-point phonons, permittivity and Born charges with their ground state (24 atoms, 32 k-points, further k-points of its own for the field's response): 2.4 min on 16 vCPUs (AMD EPYC).", "pydefect, finite-size charge corrections, 12 runs: 2 to 4 s each on 4 vCPUs, summing to 32 s.", "Its runs, timed or not, include those on the perfect crystal, and the semilocal search for the defect's structures."]}}